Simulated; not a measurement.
{"formula": "Sc2CuAu2ZnAl2", "space_group": "P-4m2", "property": "plasma frequency and Fermi velocity", "method": {"name": "r²SCAN", "program": "The DFT code and BoltzTraP2 26.3.1", "known_error": "In our tests on 28 metals, its plasma frequencies missed the measured ones by 13% in the median and were mostly too high, most of all in the magnets Fe and FeSn, at 1.7 and 2.6 times the measured."}, "notes": ["BoltzTraP2 interpolated the bands from 160 irreducible k-points. The sums over the Fermi surface are at 300 K, without spin–orbit coupling. The plasma frequency is Drude's, unscreened. All electrons are taken to have one mean free path λ, which isn't calculated. Correlations that make electrons heavier are left out."], "values": {"plasma_frequency_eV": 4.68, "rms_fermi_velocity_1e5_m_per_s": 7.96, "resistivity_times_mean_free_path_1e-16_ohm_m2": 18.7, "lowest_plasma_frequency_eV": 4.55, "highest_plasma_frequency_eV": 4.74, "resistivity_times_mean_free_path_along_best_axis_1e-16_ohm_m2": 18.4, "resistivity_times_mean_free_path_along_worst_axis_1e-16_ohm_m2": 19.4}, "structure": {"cell": {"a": 4.531, "c": 6.414}, "sites": [["Sc", "2g", 0, 0.5, 0.2476], ["Cu", "1a", 0, 0, 0], ["Au", "1b", 0.5, 0.5, 0], ["Au", "1d", 0, 0, 0.5], ["Zn", "1c", 0.5, 0.5, 0.5], ["Al", "2g", 0, 0.5, 0.7579]], "relaxed_in": "r²SCAN", "starting_structure": "a calculated one from the Open Quantum Materials Database"}, "ground_state": {"method": "r²SCAN", "program": "dft", "energy_above_hull_meV_per_atom": 57, "magnetic_order": "none"}, "notes_on_the_results": {"notes": ["The plasma frequency is 4.74 eV in the ab plane and 4.55 along c, with a root mean square of 4.68. On their own k-mesh, these sums have 0.22 states per eV and atom at the Fermi level.", "The resistivity times λ is 18.4 × 10⁻¹⁶ Ω m² in the ab plane and 19.4 along c, with a harmonic mean of 18.7."]}, "run_times": {"this_property": ["r²SCAN single point with band energies, 2 runs (8 atoms, 360 k-points): 19 s (bands at 63 k-points) and 24 s (bands at 160 k-points) on 4 vCPUs (AMD EPYC).", "r²SCAN single point with band energies (8 atoms, 360 k-points, bands at 320 k-points): 16 s on 16 vCPUs (AMD EPYC).", "BoltzTraP2, band interpolation and Boltzmann transport, 2 runs (8 atoms, 4 bands): 7 s (63 irreducible k-points) and 8 s (160 irreducible k-points) on 4 vCPUs (AMD EPYC).", "Together these used 8.1 vCPU-minutes."]}}